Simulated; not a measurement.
{"formula": "FeRh4ZnGa2", "space_group": "P4/mmm", "property": "electric field gradients and quadrupole couplings", "method": {"name": "r²SCAN", "program": "dft", "known_error": "In our tests on 74 crystals, none a known magnet or with a U, 83 quadrupole couplings lay typically 10% from the measured ones, but small ones can be far off, and in four salts with nearly degenerate d orbitals Fe's Mössbauer splittings were mostly 1.6 to 3 times too large."}, "notes": ["The gradients are for atoms at rest. Vzz is the tensor's principal value of largest size. A coupling is the size of eQVzz/h, for the isotope's tabulated quadrupole moment Q (Stone, IAEA, INDC(NDS)-0833, 2021). A site's number counts its element's sites in the structure's order.", "The gradients are those of the magnetic state, whose order, uneven filling of the orbitals or slight distortion can give a site a gradient or an asymmetry that the structure's symmetry forbids. Where it makes a site's atoms differ, the largest is given. An NQR line leaves out the hyperfine field of that order, which would split it.", "The remaining notes are on the crystal's structure and ground state.", "r²SCAN can give a metal moments that are too large, or that the real one lacks, and can choose the wrong order."], "caution": "Some of these results are doubtful; see the notes after them.", "values": {"sites": {"Fe": {"Vzz_1e21_V_per_m2": 1.15, "asymmetry": 0.0}, "Rh": {"Vzz_1e21_V_per_m2": 1.46, "asymmetry": 0.26}, "Zn": {"Vzz_1e21_V_per_m2": -0.1, "asymmetry": 0.0, "isotope": "67Zn", "quadrupole_coupling_size_MHz": 0.29, "highest_NQR_line_MHz": 0.087}, "Ga1": {"Vzz_1e21_V_per_m2": -0.85, "asymmetry": 0.0, "Vzz_axis": "along c", "isotope": "69Ga", "quadrupole_coupling_size_MHz": 3.53, "highest_NQR_line_MHz": 1.76}, "Ga2": {"Vzz_1e21_V_per_m2": 0.87, "asymmetry": 0.0, "Vzz_axis": "along c", "isotope": "69Ga", "quadrupole_coupling_size_MHz": 3.6, "highest_NQR_line_MHz": 1.8}}}, "structure": {"cell": {"a": 4.227, "c": 5.98}, "sites": [["Fe", "1a", 0, 0, 0], ["Rh", "4i", 0, 0.5, 0.2484], ["Zn", "1d", 0.5, 0.5, 0.5], ["Ga", "1b", 0, 0, 0.5], ["Ga", "1c", 0.5, 0.5, 0]], "relaxed_in": "r²SCAN", "starting_structure": "a calculated one from the Open Quantum Materials Database"}, "ground_state": {"method": "r²SCAN", "program": "dft", "energy_above_hull_meV_per_atom": 0, "magnetic_order": "ferromagnetic"}, "notes_on_the_results": {"notes": ["By Löwdin's projections, Ga1's p orbital along the axis of Vzz holds 0.84 electrons, and the two across it 0.84 each on average; Ga2's p orbital along the axis of Vzz holds 0.83 electrons, and the two across it 0.83 each on average. These counts move charge from anions to cations, so they compare only between sites with like neighbours, and to about 0.03 electron. In our tests an imbalance of under 0.2 electron followed the gradient poorly.", "At Fe, Rh and Zn, a coarser mesh of k-points may change the gradient by up to a quarter, or by 0.04 × 10²¹ V/m² where it is small."]}, "run_times": {"this_property": ["r²SCAN single point with electric field gradients, 2 runs (8 atoms, spin-polarised): 31 s (1,694 k-points) and 51 s (3,600 k-points) on 16 vCPUs (AMD EPYC).", "r²SCAN single point (8 atoms, 810 k-points, spin-polarised): 68 s on 4 vCPUs (AMD EPYC).", "Together these used 26 vCPU-minutes."]}}